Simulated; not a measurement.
{"formula": "CoNiZnAl", "space_group": "P4mm", "property": "Bader charges", "method": {"name": "r²SCAN, with Bader's analysis of the density", "program": "our DFT code", "known_error": "In our tests on over 100 crystals, our DFT code's and VASP's mean charges of an element differed by 0.01 e in the median, and by about 0.3 e at most, in perchlorates, where our DFT code's match a calculation with all the electrons."}, "notes": ["A Bader charge is not an oxidation state: in a salt it's usually smaller, and in an alloy it also counts how the atoms share the space.", "Our own script averages the atoms' charges, and gives any maximum of the density on a bond between two like atoms of a non-metal or metalloid to those atoms.", "Electrons between the atoms, as in an electride, count as an atom's unless the density has a maximum there.", "The remaining notes are on the crystal's structure and ground state.", "r²SCAN puts the magnetic metals Cr, Fe and Co too low in energy beside many of their compounds, so one that has been made can seem unstable, most of all where that element is among its competing phases.", "r²SCAN can give a metal moments that are too large, or that the real one lacks, and can choose the wrong order."], "structure": {"cell": {"a": 2.846, "c": 5.735}, "sites": [["Co", "1a", 0, 0, 0], ["Ni", "1a", 0, 0, 0.4915], ["Zn", "1b", 0.5, 0.5, 0.7471], ["Al", "1b", 0.5, 0.5, 0.2422]], "relaxed_in": "r²SCAN", "starting_structure": "a calculated one from the Alexandria database"}, "values": {"mean_charges_e": {"Co": -1.11, "Ni": -1.01, "Zn": 0.17, "Al": 1.95}, "mean_basin_volumes_Å3": {"Co": 15.1, "Ni": 14.7, "Zn": 11.3, "Al": 5.3}}, "ground_state": {"method": "r²SCAN", "program": "our DFT code", "energy_above_hull_meV_per_atom": 35, "magnetic_order": "antiferromagnetic"}, "run_times": {"this_property": ["Our DFT code, r²SCAN single point with Bader charges (8 atoms, 864 k-points, spin-polarised): 80 s on 4 vCPUs (AMD EPYC)."]}}